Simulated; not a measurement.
{"formula": "YScCuAg", "space_group": "P4mm", "property": "plasma frequency and Fermi velocity", "method": {"name": "r²SCAN", "program": "The DFT code and BoltzTraP2 26.3.1", "known_error": "In our tests on 28 metals, its plasma frequencies missed the measured ones by 13% in the median and were mostly too high, most of all in the magnets Fe and FeSn, at 1.7 and 2.6 times the measured."}, "notes": ["BoltzTraP2 interpolated the bands from 243 irreducible k-points. The sums over the Fermi surface are at 300 K, without spin–orbit coupling. The plasma frequency is Drude's, unscreened. All electrons are taken to have one mean free path λ, which isn't calculated. Correlations that make electrons heavier are left out."], "structure": {"cell": {"a": 3.408, "c": 6.977}, "sites": [["Y", "1a", 0, 0, 0], ["Sc", "1a", 0, 0, 0.4688], ["Cu", "1b", 0.5, 0.5, 0.2659], ["Ag", "1b", 0.5, 0.5, 0.7069]], "relaxed_in": "r²SCAN", "starting_structure": "a calculated one from the Alexandria database"}, "values": {"plasma_frequency_eV": 4.21, "rms_fermi_velocity_1e5_m_per_s": 4.76, "resistivity_times_mean_free_path_1e-16_ohm_m2": 13.7, "lowest_plasma_frequency_eV": 3.26, "highest_plasma_frequency_eV": 4.61, "resistivity_times_mean_free_path_along_best_axis_1e-16_ohm_m2": 11.7, "resistivity_times_mean_free_path_along_worst_axis_1e-16_ohm_m2": 20.5}, "ground_state": {"method": "r²SCAN", "program": "dft", "energy_above_hull_meV_per_atom": 36, "magnetic_order": "none"}, "notes_on_the_results": {"notes": ["The plasma frequency is 4.61 eV in the ab plane and 3.26 along c, with a root mean square of 4.21. On their own k-mesh, these sums have 0.60 states per eV and atom at the Fermi level.", "The resistivity times λ is 11.7 × 10⁻¹⁶ Ω m² in the ab plane and 20.5 along c, with a harmonic mean of 13.7."]}, "run_times": {"this_property": ["r²SCAN single point with band energies, 3 runs (4 atoms, 512 k-points): from 13 s (bands at 105 k-points) to 16 s (bands at 320 k-points) on 4 vCPUs (AMD EPYC), summing to 42 s.", "BoltzTraP2, band interpolation and Boltzmann transport, 2 runs (4 atoms, 4 bands): 10 s (105 irreducible k-points) and 10 s (243 irreducible k-points) on 4 vCPUs (AMD EPYC).", "Together these used 4.1 vCPU-minutes."]}}